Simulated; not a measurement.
{"fragment": "Sc(MeCp)", "formula": "ScC6H7", "abbreviations": {"MeCp": "methylcyclopentadienyl, C6H7"}, "face": "ScSi(010)", "about": "Part of a network of reactions for the thermal atomic layer deposition of ScSi on itself. The slab was cut from the crystal at rev-vdW-DF2's lattice (a = 3.975, b = 9.870, c = 3.658 Å), and is 7.6 Å thick, with its lowest 50% of atoms held and Sc and Si outermost. In rev-vdW-DF2 it had the lowest surface energy of 26 endings of 9 low-index faces that aren't polar, each in its smallest cell, at chemical potentials midway between those of the film's equilibria with its two neighbouring solids. In rev-vdW-DF2's tests of this slab with Cl, CO and an adatom, a finer k-mesh than the energies' moved an energy of adsorption by up to 0.01 eV (0.6%), a wider cell (where the site was the same) by 0.007 eV (0.3%), and more held layers by 0.02 eV (1.1%), where the percentages are of those energies' mean size. Its low work function can bring the program's warning of density in the vacuum, but 7.5 Å more vacuum moved the energies of HN(CH₃)₂, CH₃ and Br by at most 0.001 eV (0.1% of their binding).", "method": "Plane-wave PAW DFT. rev-vdW-DF2 made the structures and vibrations, from starts that learned potentials proposed, and r²SCAN+rVV10, optB88-vdW and RPBE are single points on those structures. optB88-vdW is close kin to rev-vdW-DF2, so their agreement shows little, and RPBE has no dispersion, so it binds large fragments too weakly. A star marks what is adsorbed. Each fragment is alone in its cell on a clean face, where a film that grows is crowded and rough. Energies are electronic, with no zero-point energy unless they say so. The slab is Sc32Si32, with its lowest 32 atoms held, in a cell of 1.16 nm² by 27.5 Å, with a dipole correction. Its k-mesh is 2×2 shifted for structures and 3×3 for energies, which are extrapolated from a Gaussian smearing of 0.2 eV. Each energy had a search for lower electronic states. rev-vdW-DF2's also tested for a magnet, and the other methods have spin only where it found one. Free molecules and solids were relaxed in rev-vdW-DF2 too, in cells and meshes of their own, and each method has one cutoff for them and the slab. Atoms count as bonded within 1.22 times the sum of their covalent radii plus 0.1 Å, and hollows of different stacking aren't told apart. Wavenumbers are with the slab held still, so by the reduced mass the stretch of a bond to one of its atoms is too low, by up to about half where that atom is much the lighter.", "search": "The learned potential PET-MAD relaxed 112 starts, which were made by docking it at random sites. It then tried 96 changes to the lowest. Another learned potential relaxed 144 more starts. DFT relaxed 5 of the proposed structures.", "known_errors": ["Against 9 binding energies of H, O and small molecules on Ru, Rh and Ir, derived from measurements, the mean absolute error was 0.33 eV (29% of the mean size) in rev-vdW-DF2, 0.49 (43%) in r²SCAN+rVV10, 0.33 (29%) in optB88-vdW and 0.29 (25%) in RPBE. In rev-vdW-DF2, all of them were too strong. RPBE's error is mostly that of NH₃ and two alkanes, which it binds too weakly or not at all. In rev-vdW-DF2, 7 differences between them of over 0.2 eV (0.61 on average) were 25% off, and 100% had the right sign. So rev-vdW-DF2 missed our pass mark (0.2 eV and 25%, with differences under 50% off and 85% right in sign). Trends between faces are barely tested. No measured case had a halogen, a precursor or a large ligand, or was on Mo or a compound.", "In all 26 whole reactions that were checked against tabulated enthalpies (of metal halides, carbonyls and RuO₄), all four methods put the way from the gaseous precursor to the film too far uphill, by a mean 1.6 to 1.9 eV a molecule (47% to 57% of the mean size). Their spread doesn't show this error, and how it's shared among the steps is unknown.", "A random 75 early fragments were searched again, about three times as hard and from another seed. In rev-vdW-DF2 that found a state over 0.1 eV lower (3% of a mean formation energy) in 6 of them, by at most 0.8 eV. The larger ones among them had had about 50 to 65 starts on PET-MAD, where later ones have 112."], "formation_energy_eV": {"reaction": "Sc(solid) + 6 CH4(g) → Sc(MeCp)* + 8.5 H2(g)", "rev-vdW-DF2": 4.98, "r²SCAN+rVV10": 5.61, "optB88-vdW": 4.88, "RPBE": 6.57, "range": "1.69 eV, 31% of their mean size (0.73 eV without RPBE)", "signs": "agree"}, "in_rev-vdW-DF2": {"bonded": "Sc to 4 Sc and 1 Si; C to 1 Sc (×2); H to 1 Sc (×2)", "bonds_to_the_slab_Å": {"Sc1–Si(s)": [2.6], "Sc1–Sc(s)": [3.32, 3.32, 3.41, 3.42], "C11–Sc(s)": [2.68], "H12–Sc(s)": [2.27], "C13–Sc(s)": [2.68], "H14–Sc(s)": [2.26]}, "own_bonds_Å": {"Sc1–C6": 2.47, "C2–C6": 1.5, "Sc1–C7": 2.48, "C6–C7": 1.42, "Sc1–C9": 2.44, "C7–C9": 1.42, "Sc1–C11": 2.4, "C9–C11": 1.43, "Sc1–C13": 2.41, "C6–C13": 1.43, "C11–C13": 1.46}, "bader_charge_e": 0.02, "bader_charges_e": {"Sc1": 0.99, "C2": 0.03, "C6": -0.12, "C7": -0.15, "C9": -0.17, "C11": -0.3, "C13": -0.31}, "work_function_eV": {"clean": 2.93, "with_it": 2.96}, "d_band_centre_of_the_bonded_atoms_when_clean_eV": 1.38, "moment_of_the_cell_μB": 0.02, "largest_move_of_a_slab_atom_Å": 0.08, "wavenumbers_cm-1": "60 63 87 88 102 125 150 186 253 293 327 350 579 588 620 740 791 816 852 881 923 946 981 1007 1017 1036 1148 1204 1307 1331 1364 1369 1428 1437 1459 2836 2848 2916 2956 3013 3103 3129", "poses_and_their_eV_above_it_on_the_structures_mesh": [["Sc to 4 Sc and 1 Si; C to 1 Sc (×2); H to 1 Sc (×2)", 0.0], ["Sc to 4 Sc and 1 Si; C to 1 Sc (×2); H to 1 Sc (×2)", 0.03], ["Sc to 4 Sc and 1 Si; C to 1 Sc", 0.09]], "structure_Å": "Sc1 0.00 0.00 2.11; C2 -0.82 -2.78 4.08; H3 -1.51 -2.97 3.23; H4 -0.44 -3.76 4.42; H5 -1.41 -2.34 4.89; C6 0.31 -1.89 3.68; C7 0.76 -0.72 4.35; H8 0.28 -0.29 5.23; C9 1.87 -0.18 3.66; H10 2.43 0.71 3.95; C11 2.14 -1.00 2.53; H12 3.14 -1.12 2.05; C13 1.15 -2.07 2.53; H14 1.34 -3.06 2.06; Si(s) 0.08 -0.08 -0.49; Sc(s) -0.17 2.60 0.05; Sc(s) -2.61 -0.06 0.05; Sc(s) 0.30 -2.73 0.07; Sc(s) 2.74 -0.08 0.08"}, "run_times": ["a search for a fragment's poses with the learned potential PET-MAD (78 atoms): 1,142 s on 16 vCPUs (Intel Xeon).", "relaxations with a learned potential, and not DFT (78 atoms): 25 s on one shared H100.", "rev-vdW-DF2 relaxation of a slab, 6 runs (64 to 78 atoms): 66 to 2,543 s each on 16 vCPUs (AMD EPYC, Intel Xeon).", "rev-vdW-DF2 single point on a slab, with a search for lower electronic states, 3 runs (64 to 78 atoms): 44 to 457 s each on 16 vCPUs (AMD EPYC, Intel Xeon).", "r²SCAN+rVV10 single point on a slab, with a search for lower electronic states, 2 runs (64 to 78 atoms): 309 to 973 s each on 16 vCPUs (Intel Xeon).", "optB88-vdW single point on a slab, with a search for lower electronic states, 2 runs (64 to 78 atoms): 57 to 978 s each on 16 vCPUs (Intel Xeon).", "RPBE single point on a slab, with a search for lower electronic states, 2 runs (64 to 78 atoms): 38 to 265 s each on 16 vCPUs (AMD EPYC).", "rev-vdW-DF2 force constants of an adsorbate by finite differences in the DFT code, 3 runs (78 atoms): 488 to 1,275 s each on 16 vCPUs (AMD EPYC)."]}